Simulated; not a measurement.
{"formula": "LaAu2Ge", "space_group": "P6_3/mmc", "property": "optical response and colour of a metal", "method": {"name": "r²SCAN", "program": "dft", "known_error": "In our tests on 21 metals, its reflectance near 633 nm missed the measured one by 4 percentage points in the median, but by 19 to 28 in copper, TiN and AuAl₂, and in an earlier test by 38 in VN."}, "notes": ["The spectrum is that of independent particles, without local fields or spin–orbit coupling. The free electrons' damping isn't calculated, but taken as 0.1 eV. The transitions between bands are smeared by 0.1 eV, and their lifetimes, which would smooth peaks and dips, are left out.", "A reflectance is a flat surface's at normal incidence, and the colour is that of its mirror reflection in daylight. They and ε are means over polarisations. The film is free-standing and has that mean ε, and the sunlight is AM1.5G. The sphere is far smaller than the wavelength, and a value for a range is a mean over photon energy. The dip is the lowest clear local minimum from 390 to 750 nm, and its place is only rough.", "r²SCAN puts the filled d bands of Au too high, so any transitions from them begin too low, in a true metal by some tenths of an eV. r²SCAN misplaces the f levels of La, so the transitions from or to them are unreliable.", "The lowest plasmon is taken as the first energy at which ε₁ rises through zero with an ε₂ under 2, or under 5 if that zero is sharp. The strongest peak of energy loss can lie far higher. Over 8 eV ε₁ often grazes zero, so the plasmon can be many eV wide, and another zero could have counted. Its energy hasn't been tested against measurement."], "structure": {"cell": {"a": 4.606, "c": 9.852}, "sites": [["La", "2c", "1/3", "2/3", 0.25], ["Au", "4f", "1/3", "2/3", 0.5884], ["Ge", "2a", 0, 0, 0]], "relaxed_in": "r²SCAN", "starting_structure": "a calculated one from the Alexandria database"}, "values": {"unscreened_plasma_energy_of_free_electrons_eV": 4.53, "least_unscreened_plasma_energy_over_polarisations_eV": 3.19, "polarisation_of_plasmon_and_onset": "across c", "lowest_plasmon_eV": 12.84, "interband_onset_eV": null, "reflectance_percent": {"450 nm": 47, "550 nm": 47, "633 nm": 49, "650 nm": 50}, "permittivity_at_633_nm": {"ε1": -0.7, "ε2": 13}, "dip_in_reflectance": {"wavelength_nm": 420, "reflectance_percent": 44}, "interband_ε2": {"0.5 eV": 54, "0.75 eV": 32, "1 eV": 41, "1.25 eV": 21, "1.5 eV": 18, "2 eV": 13, "3 eV": 12, "5 eV": 6.2}, "plasmonic_quality_−ε1/ε2_at_633_nm": 0.05, "colour_CIELAB": {"L*": 75, "a*": 0, "b*": 1, "C*": 1}, "sunlight_absorbed_by_an_opaque_piece_percent": 43, "daylight_through_a_10_nm_film_percent": 32, "width_of_hyperbolic_range_eV": 0.0, "absorption_of_a_small_sphere_in_water_um2_per_um3": {"400 to 700 nm": 18, "700 to 1350 nm": 6.1}, "mean_interband_ε2_from_800_to_2500_nm": 31}, "ground_state": {"method": "r²SCAN", "program": "dft", "energy_above_hull_meV_per_atom": 126, "magnetic_order": "none"}, "notes_on_the_results": {"notes": ["The free electrons' plasma energy is 4.53 eV (5.1 across c and 3.2 along c). The plasmon is given for light polarised across c, where the crystal conducts best. That polarisation's ε₁ first rises through zero at 4.17 eV, but with an ε₂ of 7.4 that is too damped to count as a plasmon. The lowest zero that is sharp, or has little loss, is the plasmon at 12.84 eV.", "Up to 8 eV, the mean ε₂ of the transitions between bands has a local peak of 8.1 at 5.6 eV. For light polarised across c, the ε₂ of the transitions between bands is already over 1 at 0.3 eV, the lowest energy that is looked at, so no onset is given. A clear window, in which it stays under 1 just above the plasmon, is looked for only where the plasmon lies under 5 eV.", "At 633 nm, by axis, ε is −4.1 + 14i across c and 6.1 + 11i along c. Depending on the polarisation, it reflects 54% across c and 39% along c, a contrast of 16 points by the unrounded values.", "Between 0.5 and 5 eV, a small sphere of it in water absorbs with its most prominent peak at 4.92 eV, where its cross-section for each volume is 66 μm² per μm³ and ε is −1.1 + 7.1i for the polarisation that absorbs most. The sphere's plasmon needs ε₁ near −3.5 and a small ε₂.", "From 1.22 eV to 3.40 eV, ε₁ is negative for one polarisation and positive for another, and that is the widest of several such stretches. But to count as hyperbolic it has to be larger in size than ε₂ in both, and no such range is 0.05 eV wide. Within that stretch it comes nearest at 1.39 eV, where ε is −17 + 20i across c and 6.6 + 15i along c."]}, "run_times": {"this_property": ["r²SCAN single point with independent-particle optics (8 atoms, 500 k-points, 140 bands, k·p interpolation between the k-points): 2.9 min on 4 vCPUs (Intel Xeon)."]}}